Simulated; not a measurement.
{"formula": "K2CeSb2S6", "space_group": "C2/m", "property": "spin–orbit splittings at the band edges", "method": {"name": "r²SCAN with spin–orbit coupling", "program": "dft", "known_error": "In our tests on 11 semiconductors with no atom heavier than tellurium, r²SCAN's split-off energies were typically 5% under the measured ones (in Carrier and Wei, arXiv:cond-mat/0403409), while its gaps are usually too narrow, and its spin splittings have had only one test against measurement (Sakano et al., arXiv:1205.3005)."}, "notes": ["The bands, and so the gap, were made self-consistent with spin–orbit coupling, with no atom moved.", "The crystal has an inversion, which with time reversal keeps every level twofold, so no band's spins are split.", "Coordinates of k are in the reciprocal axes of the conventional cell.", "The remaining notes are on the crystal's structure and ground state.", "r²SCAN leaves the 4f electron of trivalent Ce at the Fermi level, which can make an insulator a metal. A partly filled 4f shell has several states in r²SCAN, and a calculation can end in one that is up to 0.1 eV per atom above the lowest.", "Without spin–orbit coupling, a narrow gap in r²SCAN+rVV10 of a compound of Sb, Te, Hg or Tl can be too wide as well as too narrow."], "caution": "The crystal's structure or ground state is in some doubt; see the notes after the results.", "values": {"r²SCAN_gap_without_the_coupling_eV": 0.63, "r²SCAN_gap_with_the_coupling_eV": 0.54, "valence_top_at": "zone-boundary point k = (0, 0, 0.5)", "conduction_bottom_at": "near k = (0.67, 0, −0.08)", "valence_spin_splitting_meV": 0, "valence_spin_splitting_coefficient_α_eV_Å": 0, "conduction_spin_splitting_meV": 0, "conduction_spin_splitting_coefficient_α_eV_Å": 0}, "structure": {"cell": {"a": 6.944, "b": 12.079, "c": 7.748, "beta": 107.91}, "sites": [["K", "4g", 0, 0.168, 0], ["Ce", "2c", 0, 0, 0.5], ["Sb", "4h", 0, 0.3313, 0.5], ["S", "4i", 0.2592, 0, 0.2999], ["S", "8j", 0.2324, 0.168, 0.6993]], "relaxed_in": "r²SCAN+rVV10", "starting_structure": "a calculated one from the Alexandria database"}, "ground_state": {"method": "r²SCAN+rVV10", "program": "dft", "energy_above_hull_meV_per_atom": 59, "magnetic_order": "none"}, "notes_on_the_results": {"notes": ["Without the coupling, the conduction edge at the zone-boundary point k = (0, 0, 0.5) has three levels within 198 meV. With it, the second pair of levels there lies 195 meV higher than the first, and the third 269 meV higher. The closest fit to one threefold level has a split-off energy of 151 meV. That doesn't count as a value, since they may be unrelated f levels of Ce.", "Without the coupling, the valence edge isn't a threefold level that lies clear of the other bands, so it gets no split-off energy.", "The remaining notes are on the crystal's structure and ground state.", "Its Ce comes out tetravalent, with no moment, which is doubtful in a compound without N, O, F or Cl: in our tests Ce was trivalent in all 30 such compounds that had a gap and a measured structure, though most of their formulas ask for that. So the real crystal, if it exists, may have moments on Ce, and then a narrower gap or none, whatever the method's usual error."]}, "run_times": {"this_property": ["r²SCAN single point, 2 runs (11 atoms): 9 s (40 k-points) and 21 s (135 k-points) on 4 vCPUs.", "r²SCAN single point with band energies, 2 runs (11 atoms, 100 k-points): 6 s (bands at 34 k-points) and 7 s (bands at 130 k-points) on 16 vCPUs (AMD EPYC).", "r²SCAN single point with band energies (11 atoms, 100 k-points, bands at 9 k-points): 12 s on 4 vCPUs (Intel Xeon).", "r²SCAN+SOC single point with band energies (11 atoms, 48 k-points, with a search for the band edges over many further k-points): 12 s on 16 vCPUs (AMD EPYC).", "Together these used 9.5 vCPU-minutes."]}}